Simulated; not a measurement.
{"formula": "C2H7Cl2MnNO2", "space_group": "C2/c", "property": "orbital make-up of the electronic states", "method": {"name": "r²SCAN+U+rVV10 (U = 1.7 eV on Mn), with Löwdin's projections of the states", "program": "our DFT code", "known_error": "In our tests on eleven compounds of Cr to Ni, VASP's U, which acts on other orbitals than our DFT code's, gave the d states 1 to 9 points more of the valence edge, in one made the lowest empty state another band's, and moved the d states' centre up by up to 0.4 eV and the anion's p down by up to 0.6 in the five where those were compared, while another choice of orbitals often changes a share by 10 to 60% of itself."}, "notes": ["Our DFT code projects the states on free atoms' orbitals, made orthogonal by Löwdin's method, and our own script averages over energy, so counts and shares are approximate.", "A shell's centre is the mean energy of the middle 80% of its filled states, over all its element's atoms, and its marks are the means around their 10% and 90% points. Its count includes its share of the bonds, so a formally empty shell has one too.", "What a shell has below the lowest energy that is counted, as in the 2s bands of N, O and F, is left out, so its count can be short.", "Energies are from the valence-band top, and states are counted down to −12 eV. A shell may have gaps between its marks, so its centre is a mean and needn't be a level. Weight in a distant band can pull a mark far out, and the centre too.", "The U lowers the filled states of the shell that it acts on and raises the empty ones, so these figures depend on its size.", "The shares of the highest filled and the lowest empty state are means over any states that are degenerate with them. Those within 0.3 eV can differ, since a flatter band nearby can outweigh that state.", "The rest of the states lies in shells that aren't named, such as most elements' outer s, or in no orbital, as between the atoms. Most metals' empty p shells aren't projected on, so their neighbours' counts and shares take in part of that weight.", "The remaining notes are on the crystal's structure and ground state.", "In our tests on oxides of divalent Mn or Ni, the gap in r²SCAN with a U was mostly too narrow, by up to 1.8 eV.", "r²SCAN+U+rVV10 can choose the wrong magnetic order, or give one to a crystal that really has none."], "structure": {"cell": {"a": 15.122, "b": 6.952, "c": 13.265, "beta": 107.24}, "sites": [["N", "8f", 0.0947, 0.1059, 0.4064], ["H", "8f", -0.0086, 0.2685, 0.8551], ["H", "8f", -0.0007, 0.4792, 0.3757], ["H", "8f", 0.024, 0.1032, 0.3914], ["H", "8f", 0.0663, 0.3624, 0.9735], ["H", "8f", 0.1165, -0.0171, 0.3758], ["H", "8f", 0.1141, 0.2288, 0.3737], ["H", "8f", 0.1255, 0.1091, 0.4862], ["Mn", "8f", 0.2473, 0.3561, 0.2471], ["C", "8f", 0.0384, 0.3868, 0.8886], ["C", "8f", 0.118, 0.3923, 0.8427], ["O", "8f", 0.1468, 0.4464, 0.3216], ["O", "8f", 0.1528, 0.2329, 0.8282], ["Cl", "8f", 0.1302, 0.1015, 0.1456], ["Cl", "8f", 0.1959, 0.3887, 0.6077]], "relaxed_in": "r²SCAN+U+rVV10 (U = 1.7 eV on Mn)", "starting_structure": "a measured one from the Crystallography Open Database"}, "values": {"filled_shells": {"N 2p": {"electrons_per_atom": 4.2, "centre_eV": -8.16, "lower_mark_eV": -8.6, "upper_mark_eV": -6.1}, "H 1s": {"electrons_per_atom": 0.5, "centre_eV": -6.81, "lower_mark_eV": -8.8, "upper_mark_eV": -4.0}, "Mn 3d": {"electrons_per_atom": 5.2, "centre_eV": -2.53, "lower_mark_eV": -4.0, "upper_mark_eV": -0.4}, "C 2p": {"electrons_per_atom": 2.5, "centre_eV": -5.49, "lower_mark_eV": -7.4, "upper_mark_eV": -3.1}, "O 2p": {"electrons_per_atom": 4.8, "centre_eV": -4.11, "lower_mark_eV": -8.3, "upper_mark_eV": -1.6}, "Cl 3p": {"electrons_per_atom": 5.7, "centre_eV": -2.4, "lower_mark_eV": -3.8, "upper_mark_eV": -1.2}}, "shares_within_0.3_eV_of_the_valence_band_top_percent": {"Mn 3d": 44, "Cl 3p": 25, "O 2p": 23, "C 2p": 3, "H 1s": 1, "the rest": 3}, "shares_within_0.3_eV_of_the_conduction_band_bottom_percent": {"C 2p": 34, "Mn 3d": 32, "O 2p": 18, "H 1s": 8, "Cl 3p": 1, "the rest": 7}, "shares_of_the_highest_filled_state_percent": {"Mn 3d": 43, "O 2p": 25, "Cl 3p": 23, "C 2p": 4, "H 1s": 1, "the rest": 3}, "shares_of_the_lowest_empty_state_percent": {"C 2p": 33, "Mn 3d": 33, "O 2p": 17, "H 1s": 9, "Cl 3p": 1, "the rest": 7}}, "ground_state": {"method": "r²SCAN+U+rVV10", "program": "our DFT code", "energy_above_hull_meV_per_atom": 44, "magnetic_order": "antiferromagnetic"}, "run_times": {"this_property": ["Our DFT code, r²SCAN+U+rVV10 single point with density of states (60 atoms, 48 k-points, 405-point k-mesh for the density of states, spin-polarised): 8.3 min on 16 vCPUs (AMD EPYC)."]}}